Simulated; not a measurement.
{"formula": "HfNbSn", "space_group": "I4mm", "property": "Bader charges", "method": {"name": "r²SCAN, with Bader's analysis of the density", "program": "our DFT code", "known_error": "In our tests on over 100 crystals, our DFT code's and VASP's mean charges of an element differed by 0.01 e in the median, and by about 0.3 e at most, in perchlorates, where our DFT code's match a calculation with all the electrons."}, "notes": ["A Bader charge is not an oxidation state: in a salt it's usually smaller, and in an alloy it also counts how the atoms share the space.", "Our own script averages the atoms' charges, and gives any maximum of the density on a bond between two like atoms of a non-metal or metalloid to those atoms.", "Electrons between the atoms, as in an electride, count as an atom's unless the density has a maximum there.", "The values leave out spin–orbit coupling.", "The remaining notes are on the crystal's structure and ground state.", "r²SCAN can give a metal moments that are too large, or that the real one lacks, and can choose the wrong order."], "caution": "The crystal's structure or ground state is in some doubt; see the notes after the results.", "structure": {"cell": {"a": 3.627, "c": 9.291}, "sites": [["Hf", "2a", 0, 0, 0], ["Nb", "2a", 0, 0, 0.3338], ["Sn", "2a", 0, 0, 0.6736]], "relaxed_in": "r²SCAN", "starting_structure": "a calculated one from the Alexandria database"}, "values": {"mean_charges_e": {"Hf": 0.95, "Nb": -0.04, "Sn": -0.9}, "mean_basin_volumes_Å3": {"Hf": 16.9, "Nb": 20.2, "Sn": 24.1}}, "ground_state": {"method": "r²SCAN", "program": "our DFT code", "energy_above_hull_meV_per_atom": 94, "magnetic_order": "antiferromagnetic", "kind_of_order_is_decided_in_this_method": false}, "notes_on_the_results": {"notes": ["The remaining notes are on the crystal's structure and ground state.", "The crystal lies 94 meV per atom above another structure of this formula, one from Alexandria in space group I4/mmm.", "The magnetic order is undecided, since the lowest states are too close to rank with confidence."]}, "run_times": {"this_property": ["Our DFT code, r²SCAN single point with Bader charges (6 atoms, 1,944 k-points, spin-polarised): 2.1 min on 16 vCPUs (Intel Xeon)."]}}